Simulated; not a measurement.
{"formula": "InP4N7", "space_group": "Pmn2_1", "property": "second-order optical susceptibility", "method": {"name": "r²SCAN perturbation theory to third order, for the electrons at low frequency with the ions held", "program": "The DFT code, with our own scripts for the figures over directions", "known_error": "In our tests on 17 crystals with gaps over 1.5 eV in r²SCAN, a main entry was typically 15% from the one measured with infrared light and at worst 3 times it, in NaNO₂, and small entries were far rougher."}, "notes": ["The response has local fields but no excitons, and keeps r²SCAN's own gap, which is about 3.5 eV on its k-mesh, though a mesh can miss the band edges.", "d is half of χ⁽²⁾, in Voigt's notation with x, y and z along a, b and c. Symmetry, and Kleinman's at low frequency, gives the entries that aren't listed, and all change sign in the inverted crystal.", "A powder's d is Kurtz and Perry's root mean square over orientations, which ignores phase matching. The largest d is a size, without its sign.", "Miller's ratio is the powder's d over the cube of the mean linear susceptibility.", "The remaining notes are on the crystal's structure and ground state.", "The gap in r²SCAN is typically 20 to 30% too narrow, by our tests."], "values": {"powder_d_pm_per_V": 4.88, "largest_d_with_pump_and_harmonic_polarised_alike_pm_per_V": 7.68, "light_polarised_for_that_d": "at θ = 58° from z and φ = 0° from x", "d_pm_per_V": {"d31": -7.25, "d33": 4.1, "d32": -1.99}, "refractive_indices_for_light_polarised": {"along a": 2.245, "along b": 2.206, "along c": 2.192}, "miller_ratio_pm_per_V": 0.082}, "structure": {"cell": {"a": 12.233, "b": 4.982, "c": 4.672}, "sites": [["In", "2a", 0, 0.1729, 0], ["P", "4b", 0.119, 0.673, 0.4816], ["P", "4b", 0.2477, 0.8212, 0.9547], ["N", "2a", 0, 0.7485, 0.3692], ["N", "4b", 0.1345, 0.7532, 0.8101], ["N", "4b", 0.1511, 0.3699, 0.4084], ["N", "4b", 0.2133, 0.8794, 0.3066]], "relaxed_in": "r²SCAN", "starting_structure": "a calculated one from the Alexandria database"}, "ground_state": {"method": "r²SCAN", "program": "dft", "energy_above_hull_meV_per_atom": 61, "magnetic_order": "none"}, "run_times": {"this_property": ["r²SCAN DFPT Raman tensors and χ⁽²⁾ with their ground state (24 atoms, 12 k-points, 96-point k-mesh for the density and further k-points of its own for the field's response): 2.0 min on 16 vCPUs (AMD EPYC)."]}}